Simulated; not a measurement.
{"formula": "LaInOSe2", "space_group": "P4/nmm", "property": "band gap under pressure", "method": {"name": "r²SCAN, from cells of slightly less and more volume with the shape and atoms relaxed, at 0 K", "program": "dft", "known_error": "In our tests of r²SCAN on nine mostly stiff crystals without moments, the gap's dE/d ln V was on average 1.0 eV from the measured one and its dE/dP 7 meV per GPa, though a soft crystal's error per GPa can be many times that."}, "notes": ["The remaining notes are on the crystal's structure and ground state.", "The gap in r²SCAN is typically 20 to 30% too narrow, by our tests."], "caution": "Some of these results are doubtful; see the notes after them.", "structure": {"origin_choice": 2, "cell": {"a": 4.134, "c": 13.49}, "sites": [["La", "2c", 0.25, 0.25, 0.0901], ["In", "2c", 0.25, 0.25, 0.6085], ["O", "2a", 0.75, 0.25, 0], ["Se", "2c", 0.25, 0.25, 0.4129], ["Se", "2c", 0.25, 0.25, 0.7944]], "relaxed_in": "r²SCAN", "starting_structure": "a calculated one, made by putting other elements into a structure from the Materials Project or the Crystallography Open Database and relaxing it with the learned potential PET-OMat"}, "values": {"gap_slope_with_pressure_meV_per_GPa": -65.2, "gap_slope_with_log_volume_eV": 4.42, "least_direct_gap_slope_with_log_volume_eV": 4.15, "hydrostatic_bulk_modulus_GPa": 67.7}, "ground_state": {"method": "r²SCAN", "program": "dft", "energy_above_hull_meV_per_atom": 0, "band_gap_eV": 1.18, "magnetic_order": "none"}, "notes_on_the_results": {"notes": ["With 2% less and more volume (steps of 0.02 in ln V), and the shape and atoms relaxed, the pressure changes by +1.41 and −1.30 GPa, which is a bulk modulus of 67.7 GPa. Each 1% of volume changes a by 0.32% and c by 0.37%.", "The r²SCAN gap changes by −94 meV when squeezed and by +83 meV when stretched, so dE/d ln V is 4.42 eV and dE/dP is −65.2 meV per GPa.", "The least direct gap changes by −90 meV when squeezed and by +76 meV when stretched, so its dE/d ln V is 4.15 eV and its dE/dP is −61.3 meV per GPa.", "A small strain leads to a lower energy, so the structure may be unstable, and these results are for it with its symmetry kept."]}, "run_times": {"this_property": ["r²SCAN relaxation in a fixed cell, 5 runs (10 atoms, 243 k-points): from 7 s (1 step) to 16 s (5 steps) on 16 vCPUs (AMD EPYC), summing to 62 s.", "r²SCAN single point with band energies, 3 runs (10 atoms, bands at 32 k-points): from 11 s to 17 s (both of those: 36 k-points) on 4 vCPUs (AMD EPYC), summing to 45 s.", "Together these used 20 vCPU-minutes."]}}